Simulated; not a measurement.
{"formula": "BaLu2O4", "space_group": "Pnma", "property": "Seebeck coefficient against doping and temperature", "of": {"carriers": "holes"}, "method": {"name": "Boltzmann equation at a constant relaxation time, on HSE06's bands with spin–orbit coupling, as our own script fitted them to its levels and r²SCAN's", "program": "The DFT code and BoltzTraP2 26.3.1"}, "notes": ["BoltzTraP2 interpolated the bands from 147 k-points that symmetry leaves distinct, and misses further points near the edges by about 2 meV.", "Each mass is that of one parabolic band with as many holes and the same conductivity or Seebeck coefficient.", "The values without an axis are for grains of all orientations side by side.", "While one sign of carrier conducts, the coefficient depends on how the relaxation time changes with energy, and not on its length. The second set of values has scattering in proportion to the density of states, which in doped crystals missed measurements by more, nearly always falling short, and sometimes had the wrong sign.", "Doping only moves the Fermi level in the static crystal's bands, which is crude at 10²¹ per cm³. Phonon drag and polarons are left out, and whether the crystal can be so doped or so heated isn't calculated.", "The remaining notes are on the crystal's structure and ground state.", "The gap in r²SCAN is typically 20 to 30% too narrow, by our tests."], "caution": "Some of these results are doubtful; see the notes after them.", "values": {"net_doping_per_cm3": [1e+18, 1e+19, 1e+20, 1e+21], "seebeck_coefficient_microvolt_per_K": {"300 K": [641, 445, 263, 112], "600 K": [753, 555, 359, 172], "900 K": [800, 602, 404, 211]}, "seebeck_coefficient_with_scattering_by_density_of_states_microvolt_per_K": {"300 K": [514, 318, 141, 60], "600 K": [655, 458, 265, 107], "900 K": [726, 528, 331, 149]}, "seebeck_coefficient_by_axis_microvolt_per_K": {"a": {"300 K": [595, 398, 216, 86], "600 K": [711, 513, 317, 138], "900 K": [764, 565, 368, 177]}, "b": {"300 K": [666, 470, 288, 132], "600 K": [780, 582, 385, 196], "900 K": [823, 625, 427, 231]}, "c": {"300 K": [671, 474, 286, 104], "600 K": [748, 550, 352, 157], "900 K": [787, 589, 391, 194]}}, "conductivity_over_relaxation_time_1e18_per_ohm_m_s": {"300 K": [0.011, 0.11, 1.0, 8.7], "600 K": [0.0081, 0.081, 0.8, 7.2], "900 K": [0.0064, 0.064, 0.63, 5.8]}, "conductivity_over_relaxation_time_by_axis_1e18_per_ohm_m_s": {"a": {"300 K": [0.012, 0.12, 1.0, 5.9], "600 K": [0.0062, 0.061, 0.59, 4.5], "900 K": [0.004, 0.04, 0.39, 3.3]}, "b": {"300 K": [0.012, 0.12, 1.2, 11], "600 K": [0.011, 0.11, 1.1, 11], "900 K": [0.0096, 0.096, 0.95, 9.2]}, "c": {"300 K": [0.0092, 0.092, 0.92, 8.7], "600 K": [0.0074, 0.074, 0.73, 6.5], "900 K": [0.0055, 0.055, 0.54, 4.9]}}, "fermi_level_below_the_valence_band_top_eV": {"300 K": [-0.12, -0.06, 0.01, 0.1], "600 K": [-0.32, -0.2, -0.08, 0.06], "900 K": [-0.54, -0.36, -0.18, 0.01]}, "conductivity_mass_in_electron_masses": {"300 K": [2.5, 2.6, 2.7, 3.3], "600 K": [3.5, 3.5, 3.5, 3.9], "900 K": [4.4, 4.4, 4.5, 4.9]}, "seebeck_mass_in_electron_masses": {"300 K": [3.1, 3.2, 3.5, 4.1], "600 K": [3.7, 3.7, 3.8, 3.8], "900 K": [3.6, 3.6, 3.6, 3.5]}, "highest_power_factor_over_relaxation_time_1e10_W_per_m_K2_s": {"300 K": 12, "600 K": 21, "900 K": 26}, "doping_at_that_power_factor_per_cm3": {"300 K": 6e+20, "600 K": 1e+21, "900 K": 1e+21}, "seebeck_coefficient_at_that_power_factor_microvolt_per_K": {"300 K": 142, "600 K": 172, "900 K": 211}, "gap_of_these_bands_eV": 4.67}, "structure": {"cell": {"a": 10.299, "b": 3.379, "c": 11.93}, "sites": [["Ba", "4c", 0.2463, 0.25, 0.1499], ["Lu", "4c", 0.0724, 0.25, 0.3897], ["Lu", "4c", 0.0782, 0.25, 0.8921], ["O", "4c", 0.07, 0.25, 0.5738], ["O", "4c", 0.2908, 0.25, 0.8461], ["O", "4c", 0.3866, 0.25, 0.5179], ["O", "4c", 0.4804, 0.25, 0.2825]], "relaxed_in": "r²SCAN", "starting_structure": "a calculated one from the Materials Project"}, "ground_state": {"method": "r²SCAN", "program": "dft", "energy_above_hull_meV_per_atom": 0, "magnetic_order": "none"}, "notes_on_the_results": {"notes": ["The bands are r²SCAN's, corrected by a fit to HSE06's own levels at 50 k-points. Near the edges the fit misses a point that is left out of it by about 9 meV, on average.", "The bands have a gap of 4.67 eV, against a gap of 3.40 eV in r²SCAN with spin–orbit coupling.", "Within 0.3 eV of their top, the valence bands have maxima at Γ (one valley), at Γ (one valley, 0.06 eV lower), at Γ (one valley, 0.08 eV lower), at Γ (one valley, 0.12 eV lower) and further off at other points. Near the valence band's top the fit misses one of HSE06's own levels by 36 meV, so a valley there may be only the fit's, and the holes' masses and coefficients may be well off. Valleys with a barrier of under 15 meV between them count as one.", "The highest power factor is sought among the dopings of 10¹⁷ to 10²¹ per cm³ that give the coefficient the carriers' own sign, and leave the Fermi level within 0.5 eV of the gap. At 600 and 900 K it is still rising at one of those limits.", "The remaining notes are on the crystal's structure and ground state.", "Learned potentials relaxed some other structures of this formula and put them higher, and DFT didn't calculate them, so one may still be lower."], "on_the_method": {"known_error": "In our only tests with gaps over 1 eV in r²SCAN, on three oxides and TiCoSb, whose gaps reach 2.2 eV, it fell short of all 14 measured coefficients, typically by a third."}}, "run_times": {"this_property": ["r²SCAN+SOC single point with band energies, 8 runs (28 atoms, 24 k-points): from 38 s (bands at 8 k-points) to 81 s (bands at 33 k-points) on 16 vCPUs (AMD EPYC), summing to 7.7 min.", "Gaussian-process model of a hybrid's correction to the bands, 4 runs: 1 to 3 s each on 4 vCPUs, summing to 7 s.", "HSE06+SOC single point with band energies, 7 runs (28 atoms, 12 k-points, bands at 6 k-points, light settings): 3.5 to 4.5 min each on 32 vCPUs (AMD EPYC), summing to 29 min.", "BoltzTraP2, band interpolation and Boltzmann transport (28 atoms, 32 bands, 147 irreducible k-points): 6 s on 4 vCPUs (AMD EPYC).", "BoltzTraP2, band interpolation and search for valleys (28 atoms, 32 bands, 147 irreducible k-points): 2 s on 4 vCPUs (AMD EPYC).", "Together these used 17 vCPU-hours."]}}